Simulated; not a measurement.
{"formula": "Y3In3HfSe8", "space_group": "R-3m", "property": "band gap", "method": {"name": "HSE06, without phonons or spin–orbit coupling, but for the values that name the coupling", "program": "dft"}, "notes": ["The change that spin–orbit coupling makes to the gap is from HSE06 made self-consistent with it.", "Coordinates of k are in the reciprocal axes of the conventional cell."], "structure": {"cell": {"a": 8.061, "c": 23.005}, "sites": [["Y", "9d", 0.5, 0, 0.5], ["In", "9e", 0.5, 0, 0], ["Hf", "3b", 0, 0, 0.5], ["Se", "6c", 0, 0, 0.2371], ["Se", "18h", 0.1578, 0.8422, 0.5682]], "relaxed_in": "r²SCAN+rVV10", "starting_structure": "a calculated one from the Alexandria database"}, "values": {"band_gap_eV": 0.63, "gap_type": "direct", "valence_top_at": "zone-boundary point k = (0, 0, 1.5)", "conduction_bottom_at": "zone-boundary point k = (0, 0, 1.5)", "least_direct_gap_eV": 0.63, "band_gap_with_spin_orbit_eV": 0.6, "least_direct_gap_with_spin_orbit_eV": 0.6}, "ground_state": {"method": "r²SCAN+rVV10", "program": "dft", "energy_above_hull_meV_per_atom": 38, "band_gap_eV": 0.32, "band_gap_with_spin_orbit_eV": 0.3, "magnetic_order": "none"}, "notes_on_the_results": {"on_the_method": {"known_error": "In our tests on 27 semiconductors to which it gave under 1 eV, HSE06 missed the measured gap by 0.2 eV on average."}}, "run_times": {"this_property": ["HSE06 single point, 2 runs (15 atoms): 14 s (2×2×2 k-mesh) and 38 s (50 k-points) on 16 vCPUs (AMD EPYC).", "HSE06+SOC single point (15 atoms, 2×2×2 k-mesh): 73 s on 16 vCPUs (AMD EPYC).", "Together these used 33 vCPU-minutes."]}}